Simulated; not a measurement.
{"step": "PH* → H* + P*", "face": "tetragonal MoSi₂(110)", "about": "Part of a network of reactions for the thermal atomic layer deposition of MoSi2 on itself. The slab was cut from the crystal at rev-vdW-DF2's lattice (a = 3.215, c = 7.867 Å), and is 6.8 Å thick, with its lowest 50% of atoms held and Mo and Si outermost. In rev-vdW-DF2 its surface energy is 8% above that of the lowest face that was tried, (112), at chemical potentials midway between those of the film's equilibria with its two neighbouring solids. In rev-vdW-DF2's tests of this slab with Cl, CO and an adatom, a finer k-mesh than the energies' moved an energy of adsorption by up to 0.005 eV (0.2%), a wider cell (where the site was the same) by 0.007 eV (0.3%), and more held layers by 0.04 eV (2.1%), where the percentages are of those energies' mean size. The film is taken to be this form of the crystal, though it may grow in another, or be amorphous.", "method": "Plane-wave PAW DFT in our DFT code. rev-vdW-DF2 made the structures and vibrations, from starts that learned potentials proposed, and r²SCAN+rVV10, optB88-vdW and RPBE are single points on those structures. optB88-vdW is close kin to rev-vdW-DF2, so their agreement shows little, and RPBE has no dispersion, so it binds large fragments too weakly. A star marks what is adsorbed. Each fragment is alone in its cell on a clean face, where a film that grows is crowded and rough. Energies are electronic, with no zero-point energy unless they say so. The slab is Mo28Si56, with its lowest 42 atoms held, in a cell of 1.25 nm² by 22.5 Å, with a dipole correction. Its k-mesh is 2×2 shifted for structures and 3×3 for energies, which are extrapolated from a Gaussian smearing of 0.2 eV. Each energy had a search for lower electronic states. rev-vdW-DF2's also tested for a magnet, and the other methods have spin only where it found one. Wavenumbers are with the slab held still, so by the reduced mass the stretch of a bond to one of its atoms is too low, by up to about half where that atom is much the lighter. Reactants and products are each at their lowest found, and apart, from runs that aren't among those timed here. Atoms count as bonded within 1.22 times the sum of their covalent radii plus 0.1 Å, and hollows of different stacking aren't told apart.", "search": "The learned potential PET-MAD began 18 scans and 40 guesses with the bonds half made, and refined the lowest, which it also tried at 24 other places. Another learned potential climbed from 32 copies of the lowest tops. DFT tried 3 of the lowest paths, and a lower one may exist. Moves between sites and conformers are taken to be faster than the step. One calculator jumped between all these structures, which is the likely cause of any warning on its trajectory's energy.", "known_errors": ["Against 15 barriers of small molecules on Ru, Rh, Ir and NiAl, derived from measurements (three are those of functionals that match molecular beams, one of them RPBE), the mean absolute error was 0.41 eV (46% of the mean size) in rev-vdW-DF2, 0.50 (55%) in r²SCAN+rVV10, 0.35 (39%) in optB88-vdW and 0.16 (18%) in RPBE. On average rev-vdW-DF2 put the 7 from the gas 0.56 eV (77%) too low, the 5 splittings on the surface 0.29 eV (31%) too low and the 3 recombinations 0.28 eV (22%) too high. In rev-vdW-DF2, 29 differences between them of over 0.2 eV (0.87 on average) were 58% off, and 86% had the right sign. So rev-vdW-DF2 missed our pass mark (0.2 eV and 25%, with differences under 50% off and 85% right in sign). RPBE met it. Trends between faces are barely tested. No measured case had a halogen, a precursor or a large ligand, or was on Mo or a silicide.", "A random 162 steps were searched again on PET-MAD alone, about three times as hard and from another seed. In rev-vdW-DF2 its top was over 0.1 eV lower (about 14% of a typical barrier) in 24, and that much higher in 11. Only 10 of the lower ones were converged saddles that lead to the products, and those were at most 0.5 eV lower.", "As a test of the program alone, VASP made r²SCAN+rVV10 single points on the same structures for 1099 steps of smaller fragments without spin. Its barriers differed from our DFT code's by a mean 0.004 eV (0.6% of their mean size), and by at most 0.03."], "outcome": "The top is a saddle that was converged on DFT's forces, with a negative curvature along its mode. DFT relaxations from its two sides gave the structures before and after it. Those could stop at 0.05 eV/Å, so either may be a shelf and no true minimum. The saddle's mode hardly changes the reacting P–H distance, so it's mainly another motion, such as a turn, a slide or an approach to the slab.", "top_above_the_reactants_eV": {"rev-vdW-DF2": 0.19, "r²SCAN+rVV10": 0.21, "optB88-vdW": 0.18, "RPBE": 0.18, "range": "0.03 eV, 16% of their mean size (0.03 eV without RPBE)"}, "reaction_energy_eV": {"rev-vdW-DF2": -0.72, "r²SCAN+rVV10": -0.68, "optB88-vdW": -0.75, "RPBE": -0.69, "range": "0.07 eV, 10% of their mean size (0.07 eV without RPBE)", "signs": "agree"}, "rates": {"about": "By transition-state theory, at kT/h over the highest in free energy of the top and the two sides, with no tunnelling, diffusion or count of equivalent paths. Where two fragments meet, a constant is per site, and is to be multiplied by both coverages. The adsorbate's atoms vibrate harmonically on a rigid slab, with imaginary modes and those under 50 cm⁻¹ raised to that, which understates the entropy of what is loosely bound.", "°C": [200, 300, 400], "forward": {"rev-vdW-DF2_zero_point_change_to_the_top_eV": -0.03, "rev-vdW-DF2_prefactor_over_the_top_at_300_°C_per_s": "5.9e+12", "log10_rate_constant_per_s": {"rev-vdW-DF2": [11.0, 11.4, 11.6], "r²SCAN+rVV10": [10.8, 11.2, 11.5], "optB88-vdW": [11.1, 11.4, 11.7], "RPBE": [11.1, 11.4, 11.7], "range": [0.3, 0.2, 0.2], "range_without_RPBE": [0.3, 0.2, 0.2]}}, "backward": {"rev-vdW-DF2_zero_point_change_to_the_top_eV": 0.01, "rev-vdW-DF2_prefactor_over_the_top_at_300_°C_per_s": "4.3e+12", "log10_rate_constant_per_s": {"rev-vdW-DF2": [2.7, 4.5, 5.7], "r²SCAN+rVV10": [3.0, 4.7, 5.9], "optB88-vdW": [2.5, 4.3, 5.6], "RPBE": [3.2, 4.9, 6.0], "range": [0.7, 0.6, 0.4], "range_without_RPBE": [0.5, 0.4, 0.3]}}}, "in_rev-vdW-DF2": {"apart": {"PH*": "P to 2 Mo and 2 Si", "H*": "H to 1 Mo", "P*": "P to 2 Mo and 2 Si"}, "along_the_path": {"before": {"eV_against_the_top_on_the_structures_mesh": -0.18, "parting_P1–H2_Å": 1.43, "bonded": "P to 2 Mo and 2 Si"}, "top": {"eV_against_the_top_on_the_structures_mesh": 0.0, "parting_P1–H2_Å": 1.45, "bonded": "P to 2 Mo and 2 Si"}, "after": {"eV_against_the_top_on_the_structures_mesh": -0.84, "parting_P1–H2_Å": 3.2, "bonded": "P to 2 Mo and 2 Si; H to 1 Mo"}}, "at_the_top": {"bonds_to_the_slab_Å": {"P1–Si(s)": [2.26, 2.26], "P1–Mo(s)": [2.85, 2.93]}, "own_bonds_Å": {"P1–H2": 1.45}, "bader_charge_e": -0.98, "bader_charges_e": {"P1": -0.63, "H2": -0.35}, "work_function_eV": {"clean": 4.45, "with_it": 4.4}, "d_band_centre_of_the_bonded_atoms_when_clean_eV": -0.11, "largest_move_of_a_slab_atom_Å": 0.17, "wavenumbers_cm-1": "372i 143 237 325 381 2094", "structure_Å": "P1 0.00 0.00 1.70; H2 0.24 1.14 2.56; Si(s) 1.43 -0.18 -0.05; Si(s) -1.39 0.37 -0.05; Mo(s) -0.42 -2.21 -0.07; Mo(s) 0.44 2.29 -0.08"}}, "run_times": ["a search for a fragment's poses with the learned potential PET-MAD (86 atoms): 163 s on 16 vCPUs (Intel Xeon).", "a search for a step's saddles with the learned potential PET-MAD (86 atoms): 850 s on 16 vCPUs (Intel Xeon).", "rev-vdW-DF2 search for a saddle and its ends in our DFT code, with the learned potential PET-MAD choosing the steps, 2 runs (86 atoms): 386 to 455 s each on 16 vCPUs (AMD EPYC).", "rev-vdW-DF2 relaxation of a slab in our DFT code (84 atoms): 23 s on 16 vCPUs (AMD EPYC).", "rev-vdW-DF2 single point on a slab in our DFT code, with a search for lower electronic states, 3 runs (84 to 86 atoms): 35 to 324 s each on 16 vCPUs (AMD EPYC, Intel Xeon).", "r²SCAN+rVV10 single point on a slab in our DFT code, with a search for lower electronic states, 2 runs (84 to 86 atoms): 220 to 251 s each on 16 vCPUs (Intel Xeon).", "optB88-vdW single point on a slab in our DFT code, with a search for lower electronic states, 2 runs (84 to 86 atoms): 61 to 63 s each on 16 vCPUs (Intel Xeon).", "RPBE single point on a slab in our DFT code, with a search for lower electronic states, 2 runs (84 to 86 atoms): 72 to 101 s each on 16 vCPUs (Intel Xeon).", "searches for saddles and their ends with a learned potential, and not DFT (86 atoms): 17 s on one shared H100.", "rev-vdW-DF2 force constants of an adsorbate by finite differences in our DFT code (86 atoms): 153 s on 16 vCPUs (AMD EPYC)."]}